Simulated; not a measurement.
{"material": "amorphous SiO₂/largely crystalline HfO₂ with an oxide layer of 75% B and 25% Sm", "family": "dipole layers between amorphous silica and largely crystalline hafnia", "design": {"dopant": "Sm", "codopant": "B", "share": 75}, "added_cations_1e14_per_cm2": {"B": 5.44, "Sm": 1.81}, "method": "Learned potentials made this structure. NEP89 quenched the two films, and PET-MAD relaxed them, and then, with every mass set to 25 u, melted the middle of the stack at 5000 K, held it at 3200 K for 4.5 ps, cooled it to 1400 K in 9 ps and then to 100 K, and relaxed it. r²SCAN in our DFT code at 500 eV (PAW, Γ point, dipole correction) then relaxed it for up to 12 steps, towards 0.12 eV/Å. Atoms tagged 0 stayed where the potentials put them, and those tagged 2 moved as one body. The undoped stacks' and crystalline oxides' values were calculated beforehand in our DFT code, with the same PAW files. A threshold shift is the vacuum step of a blank, which is the same stack with a layer of HfO₂, less this stack's. The learned potential is poor for open 4f shells, so it melted Y in place of Sm, and only the DFT relaxation tells the two apart. There Sm is trivalent, with its 4f electrons held in the core, so their levels are left out of the gap.", "check_against_measurements": "This method missed its check: for six elements, differences between mean shifts were 0.32 V off, where 0.25 was allowed and predicting no change gives 0.44. That supports a large change's direction, and not its size. The other quantities are unchecked. No measured shift was compared for B. No measured shift was compared for Sm.", "limits": "There is no silicon channel, gate metal or fixed charge, and the layer was put at the interface by hand. The potentials have no explicit long-range electrostatics. PET-MAD's energies favour large dipoles more than r²SCAN's do, so it probably exaggerates differences between layers. The slab's free faces can set its gap. The melt's height is fixed by an assumed volume for each oxide, which the added thickness mostly repeats.", "note": "This is one small glass. Its step scatters from glass to glass by 0.6 to 1.2 V, depending on the layer, so only the mean of many is a prediction. A state's shares are as our DFT code divides it among the atoms, and another division would give other shares.", "caution": "Some of these results are doubtful; see the notes after them.", "zero_of_the_shifts": "The blank only adds HfO₂ to HfO₂, which should shift nothing, yet its vacuum step lies 0.26 ± 0.05 V from that of the stack with no layer, for an unknown cause. So the zero of these shifts is unsure by about that much, and those from the blank were mostly more negative than the measured ones. This layer's mean shift is negative from the blank and positive from the stack with no layer, so the calculation doesn't show which way it moves a threshold.", "threshold_shift_of_all_cells_V": {"mean": -0.208, "standard_error": 0.078, "cells": 127, "mean_from_the_stack_with_no_layer": 0.052}, "r2SCAN": {"vacuum_step_hafnia_less_silica_eV": 0.366, "slab_gap_eV": 3.447, "highest_filled_state_shares": {"O": 0.95, "Si": 0.0, "Hf": 0.05, "Sm": 0.0, "B": 0.0}, "lowest_empty_state_shares": {"O": 0.58, "Si": 0.37, "Hf": 0.0, "Sm": 0.05, "B": 0.0}, "threshold_shift_V": -2.207, "largest_force_left_eV_per_angstrom": 0.087, "dopants": {"B": {"effective_coordination_number": 2.9, "oxygen_bond_angstrom": 1.369, "share_of_its_oxygens_on_Si": 0.21, "share_of_its_oxygens_on_Hf": 0.5}, "Sm": {"effective_coordination_number": 4.92, "oxygen_bond_angstrom": 2.322, "share_of_its_oxygens_on_Si": 0.38, "share_of_its_oxygens_on_Hf": 0.25}}, "Si_O_Si_bridges": 44, "oxygens_on_one_Si": 8, "O_O_bonds": 0}, "structure_from_the_learned_potentials": {"cell_angstrom": [10.5, 10.5, 29.0], "elements": "O Si O Si O O Si Si O Si O Si O O O O Si O O O O Si Si O O O Si O O O O O Si O O O O Si O O O O Si O O Si Si Si O O O Si O O Si O O O O O O Si Si O O O O O Si Si Si Si O Hf O O Hf O O O Hf Hf O O O Hf O Hf O Hf O O Hf O O O O Hf O O O O O Hf Hf O O Hf Hf O O Hf Hf O Hf O O Hf O O O O O O O O Hf O Hf O Hf O O O O O O Hf O O O Hf Hf Hf Sm O O O O O B Sm O O O O B O B B O B B O", "tags": "00111000011111000101011110011001010101110110101111110011011000000000001111222222211212111121222212111111212122222222212111122221112212121111211111111111111111111111", "positions_angstrom": [[10.264, 2.8, 5.476], [2.263, 7.018, 7.021], [2.82, 5.068, 12.8], [5.498, 9.829, 12.096], [3.696, 6.896, 11.145], [3.798, 2.827, 8.266], [10.419, 5.594, 7.516], [8.931, 3.667, 5.985], [3.517, 6.931, 6.018], [3.657, 6.456, 12.726], [4.761, 1.428, 10.074], [3.487, 2.338, 9.757], [7.282, 6.778, 14.584], [4.669, 9.385, 10.722], [2.628, 7.058, 8.601], [5.298, 7.05, 7.842], [6.586, 6.3, 8.434], [6.028, 8.736, 13.154], [7.691, 7.498, 8.499], [8.944, 5.939, 10.305], [1.378, 5.684, 6.838], [0.725, 9.73, 14.252], [3.644, 0.364, 14.309], [7.82, 4.282, 12.067], [0.313, 0.086, 10.932], [4.754, 1.205, 6.324], [3.985, 2.627, 6.661], [6.65, 0.072, 11.12], [1.142, 3.748, 16.153], [5.816, 10.239, 8.295], [1.142, 0.468, 6.107], [3.074, 7.59, 13.696], [9.658, 3.0, 8.546], [2.108, 1.506, 9.787], [2.437, 2.69, 6.113], [0.947, 3.381, 11.924], [10.167, 6.987, 8.293], [6.46, 7.183, 13.271], [3.364, 3.552, 10.778], [4.59, 0.315, 13.001], [7.506, 3.908, 5.199], [1.466, 8.155, 10.741], [5.522, 0.028, 9.878], [3.308, 9.922, 7.417], [10.023, 0.146, 14.845], [5.055, 7.336, 6.254], [0.221, 9.0, 11.283], [9.052, 7.297, 9.421], [6.452, 5.568, 9.904], [7.353, 6.902, 11.974], [9.413, 8.5, 10.43], [2.134, 4.342, 11.518], [1.452, 8.335, 6.513], [1.031, 9.946, 8.513], [2.373, 6.931, 10.199], [9.709, 2.01, 9.857], [5.306, 8.948, 6.031], [1.625, 5.518, 10.488], [5.2, 6.153, 13.2], [5.923, 6.235, 5.389], [10.247, 4.506, 8.699], [1.723, 9.815, 7.091], [6.281, 4.722, 5.96], [6.855, 5.044, 7.449], [4.933, 3.802, 6.032], [8.547, 2.899, 7.368], [9.44, 5.187, 6.295], [0.447, 2.175, 7.961], [0.943, 2.064, 6.392], [4.836, 10.209, 6.989], [0.697, 0.806, 9.523], [7.582, 5.567, 11.102], [4.154, 5.088, 20.169], [0.441, 8.959, 17.588], [0.609, 6.386, 23.738], [0.604, 8.828, 23.799], [9.359, 2.44, 23.377], [2.355, 6.435, 21.779], [4.105, 6.385, 23.736], [2.356, 1.188, 21.795], [2.355, 7.681, 23.368], [4.222, 3.957, 18.505], [0.518, 5.27, 20.124], [9.355, 9.16, 21.986], [2.03, 10.152, 17.917], [5.858, 2.44, 23.377], [4.209, 10.411, 20.157], [5.791, 1.052, 19.535], [9.006, 2.965, 19.191], [2.211, 6.594, 19.437], [5.853, 6.439, 21.778], [4.854, 7.661, 16.233], [0.608, 5.023, 22.261], [2.356, 3.906, 21.98], [7.607, 8.828, 23.801], [0.606, 3.585, 23.796], [7.399, 7.481, 18.77], [9.356, 7.684, 23.369], [6.161, 2.974, 18.919], [2.305, 4.799, 18.351], [7.576, 5.3, 20.127], [7.909, 0.683, 15.85], [3.826, 2.091, 18.975], [9.267, 6.698, 19.704], [4.106, 10.275, 22.277], [0.609, 10.432, 20.264], [9.359, 6.436, 21.782], [0.349, 3.901, 18.401], [7.607, 10.276, 22.279], [5.858, 3.911, 21.982], [7.608, 1.143, 23.754], [2.357, 2.438, 23.377], [0.606, 10.275, 22.278], [9.36, 3.906, 21.978], [7.61, 5.022, 22.259], [0.61, 1.141, 23.754], [4.104, 8.826, 23.797], [9.505, 1.026, 19.601], [4.108, 1.14, 23.753], [9.51, 3.35, 16.773], [5.68, 5.368, 18.132], [9.319, 7.884, 16.739], [6.325, 0.485, 17.664], [5.857, 9.164, 21.99], [7.61, 3.585, 23.792], [5.857, 1.192, 21.795], [5.856, 7.682, 23.368], [9.74, 3.914, 14.45], [7.562, 7.252, 16.663], [2.524, 5.595, 15.512], [4.106, 5.022, 22.26], [2.355, 9.161, 21.986], [7.583, 5.224, 16.526], [9.357, 1.187, 21.796], [0.39, 7.823, 19.38], [7.604, 6.388, 23.732], [3.974, 7.566, 19.499], [2.373, 0.712, 19.498], [9.422, 5.458, 18.235], [1.155, 8.742, 15.478], [4.106, 3.583, 23.793], [7.656, 4.232, 18.349], [2.842, 7.506, 15.723], [5.662, 6.634, 19.675], [9.503, 2.78, 12.28], [6.533, 9.246, 16.092], [2.093, 0.078, 13.931], [4.174, 9.731, 15.406], [0.945, 2.187, 19.124], [2.006, 7.377, 17.549], [8.787, 0.793, 14.78], [7.447, 4.335, 14.601], [5.648, 3.296, 15.18], [3.747, 1.814, 14.976], [7.606, 0.294, 20.13], [8.481, 1.599, 13.749], [6.971, 0.058, 16.582], [0.172, 8.968, 12.908], [5.184, 8.924, 15.91], [2.38, 4.375, 15.999], [3.584, 3.668, 16.372], [10.243, 3.687, 15.683], [4.412, 2.914, 15.442], [9.632, 10.364, 18.045]]}, "structure_after_r2SCAN": {"cell_angstrom": [10.5, 10.5, 29.0], "elements": "O Si O Si O O Si Si O Si O Si O O O O Si O O O O Si Si O O O Si O O O O O Si O O O O Si O O O O Si O O Si Si Si O O O Si O O Si O O O O O O Si Si O O O O O Si Si Si Si O Hf O O Hf O O O Hf Hf O O O Hf O Hf O Hf O O Hf O O O O Hf O O O O O Hf Hf O O Hf Hf O O Hf Hf O Hf O O Hf O O O O O O O O Hf O Hf O Hf O O O O O O Hf O O O Hf Hf Hf Sm O O O O O B Sm O O O O B O B B O B B O", "tags": "00111000011111000101011110011001010101110110101111110011011000000000001111222222211212111121222212111111212122222222212111122221112212121111211111111111111111111111", "positions_angstrom": [[10.264, 2.8, 5.476], [2.263, 7.018, 7.021], [2.66, 4.982, 12.769], [5.14, 9.73, 12.043], [3.605, 6.867, 11.18], [3.798, 2.827, 8.266], [10.419, 5.594, 7.516], [8.931, 3.667, 5.985], [3.517, 6.931, 6.018], [3.48, 6.379, 12.751], [4.799, 1.462, 10.058], [3.494, 2.333, 9.753], [7.103, 6.885, 14.539], [4.391, 9.413, 10.583], [2.628, 7.058, 8.601], [5.298, 7.05, 7.842], [6.586, 6.3, 8.434], [5.62, 8.613, 13.077], [7.691, 7.498, 8.499], [8.898, 5.982, 10.342], [1.378, 5.684, 6.838], [0.302, 9.708, 14.185], [3.232, 0.306, 14.224], [7.698, 4.236, 11.969], [0.309, 0.081, 10.93], [4.754, 1.205, 6.324], [3.985, 2.627, 6.661], [6.429, -0.097, 11.188], [0.803, 3.548, 15.987], [5.816, 10.239, 8.295], [1.142, 0.468, 6.107], [2.794, 7.496, 13.663], [9.658, 3.0, 8.546], [2.139, 1.46, 9.764], [2.437, 2.69, 6.113], [0.897, 3.256, 11.694], [10.167, 6.987, 8.293], [6.239, 7.127, 13.238], [3.357, 3.561, 10.746], [4.184, 0.201, 12.913], [7.506, 3.908, 5.199], [1.365, 8.112, 10.721], [5.418, -0.005, 9.867], [3.308, 9.922, 7.417], [9.569, 0.189, 14.568], [5.055, 7.336, 6.254], [0.13, 8.989, 11.239], [9.037, 7.3, 9.409], [6.41, 5.563, 9.871], [7.165, 6.878, 11.956], [9.342, 8.57, 10.331], [2.058, 4.287, 11.434], [1.452, 8.335, 6.513], [1.031, 9.946, 8.513], [2.317, 6.915, 10.192], [9.662, 1.943, 9.793], [5.306, 8.948, 6.031], [1.58, 5.49, 10.42], [5.014, 6.053, 13.238], [5.923, 6.235, 5.389], [10.247, 4.506, 8.699], [1.723, 9.815, 7.091], [6.281, 4.722, 5.96], [6.855, 5.044, 7.449], [4.933, 3.802, 6.032], [8.547, 2.899, 7.368], [9.44, 5.187, 6.295], [0.447, 2.175, 7.961], [0.943, 2.064, 6.392], [4.836, 10.209, 6.989], [0.706, 0.794, 9.523], [7.508, 5.568, 11.09], [3.46, 5.032, 19.992], [-0.067, 8.879, 17.595], [-0.025, 6.275, 23.549], [-0.03, 8.717, 23.611], [8.725, 2.329, 23.188], [1.721, 6.324, 21.59], [3.471, 6.274, 23.548], [1.722, 1.077, 21.606], [1.721, 7.57, 23.18], [3.622, 3.86, 18.361], [-0.094, 5.114, 19.923], [8.722, 9.049, 21.797], [1.483, 10.12, 17.742], [5.224, 2.329, 23.188], [3.581, 10.328, 19.976], [5.164, 0.953, 19.365], [8.35, 2.792, 18.759], [1.663, 6.435, 19.324], [5.219, 6.328, 21.59], [4.314, 7.604, 16.199], [-0.026, 4.912, 22.072], [1.722, 3.795, 21.791], [6.973, 8.717, 23.612], [-0.027, 3.474, 23.607], [6.817, 7.392, 18.669], [8.722, 7.573, 23.181], [5.504, 2.9, 18.868], [1.705, 4.68, 18.138], [6.97, 5.198, 19.973], [7.448, 0.51, 15.697], [3.2, 1.99, 18.761], [8.705, 6.576, 19.524], [3.472, 10.164, 22.088], [-0.021, 10.304, 20.045], [8.725, 6.325, 21.594], [-0.261, 3.797, 18.156], [6.974, 10.165, 22.091], [5.224, 3.8, 21.793], [6.974, 1.032, 23.565], [1.723, 2.327, 23.189], [-0.028, 10.164, 22.089], [8.726, 3.795, 21.789], [6.976, 4.911, 22.07], [-0.024, 1.03, 23.565], [3.47, 8.715, 23.609], [8.866, 0.918, 19.394], [3.474, 1.029, 23.564], [9.048, 3.37, 16.262], [5.054, 5.285, 18.015], [8.892, 7.696, 16.806], [5.788, 0.5, 17.466], [5.224, 9.053, 21.801], [6.976, 3.474, 23.603], [5.223, 1.081, 21.606], [5.222, 7.571, 23.18], [9.755, 3.915, 14.075], [7.109, 7.17, 16.574], [2.0, 5.534, 15.42], [3.472, 4.911, 22.072], [1.721, 9.05, 21.798], [6.951, 5.159, 16.428], [8.723, 1.076, 21.608], [-0.144, 7.68, 19.32], [6.971, 6.277, 23.543], [3.381, 7.506, 19.383], [1.756, 0.662, 19.346], [8.791, 5.29, 18.075], [0.644, 8.709, 15.412], [3.472, 3.472, 23.605], [6.962, 4.173, 18.241], [2.317, 7.443, 15.66], [5.056, 6.582, 19.522], [9.396, 2.676, 12.204], [6.04, 9.146, 16.048], [1.674, 0.04, 13.863], [3.73, 9.704, 15.345], [0.284, 2.112, 18.978], [1.49, 7.296, 17.464], [8.325, 0.824, 14.698], [7.26, 4.01, 14.578], [5.318, 3.068, 15.169], [3.309, 1.788, 14.812], [6.974, 0.175, 19.94], [8.019, 1.816, 13.831], [6.469, -0.022, 16.453], [-0.116, 8.893, 12.828], [4.686, 8.849, 15.864], [1.977, 4.294, 15.879], [3.223, 3.66, 16.201], [10.024, 3.623, 15.356], [4.041, 2.818, 15.338], [9.024, 10.26, 17.847]]}, "notes_on_the_results": {"known_limit": "Where our DFT code holds a lanthanide's 4f shell in the core, it uses pslibrary's PAW files with an added f projector. That projector was set by agreement with VASP, so a repeat in VASP isn't wholly independent. "}, "run_times": ["melt and quench of 2 cells with the learned potential PET-MAD, 64 runs (164 atoms): 2,184 to 7,458 s each on 4 vCPUs (AMD EPYC, Intel Xeon).", "r²SCAN relaxation in our DFT code, 128 runs (164 atoms): 127 to 865 s each on 16 vCPUs (AMD EPYC, Intel Xeon).", "HSE06 single point in our DFT code, 4 runs (164 atoms): 640 to 742 s each on 16 vCPUs (AMD EPYC, Intel Xeon)."]}